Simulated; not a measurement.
{"material": "amorphous Al₃₆Si₃₄Y₃₀ oxynitride with 11% N", "nominal_atomic_percent": {"Al": 13.94, "N": 6.74, "O": 54.54, "Si": 13.16, "Y": 11.61}, "how_its_cells_were_made": "The learned potential PET-MAD-S 1.6 cooled 6 melts of about 99 atoms (starting temperature 3800 to 4400 K) at 83 to 97 K/ps, with its pressure corrected to DFT's, to 45% of their starting temperature, and then to 300 K in a few ps. VASP, in r²SCAN+rVV10 without spin, then relaxed each glass's atoms and volume at 0 K. Springs kept the hot anions from pairing. So fast a quench leaves more disorder than a real glass has, and the composition may really crystallise or unmix.", "cells": 6, "density": {"method": "The volume that VASP's r²SCAN+rVV10 gave after the learned potential's quench.", "known_error": "It was 4% from the measured density (root mean square) in 45 oxide glasses and dense films.", "g_per_cm3": 3.56}, "thermal_conductivity": {"method": "Calculated by the harmonic theory of Allen and Feldman, in r²SCAN+rVV10 without spin, by our plane-wave PAW DFT code. That relaxed each cell's atoms again at its volume, to 0.003 eV/Å, and found its force constants by perturbation theory, at 500 eV and Γ. They were interpolated to 4×4×4 wavevectors, with the long-ranged forces of the Born charges. A mode's diffusivity sums its couplings to the others by the heat flux, and we gave that sum's delta function a Gaussian's standard deviation of 1.3 to 1.4 meV, which is four spacings of the lower half of the modes. The modes have Bose–Einstein statistics, and the structure is frozen at every temperature. Anharmonicity, the long free paths of sound waves, any electrons' heat and a film's interfaces are left out.", "known_error": "It usually reads low, and it failed its check on films. For about 55 bulk oxide glasses at room temperature, it gave a median 0.8 of the measured value, and 0.65 to 1.1 for eight in ten. About a quarter of those were measured as diffusivities, which we multiplied by our own heat capacities. For 19 oxide and nitride films the median was 0.8 too, but that range was 0.5 to 1.6, and it predicted the changes between one laboratory's films no better than assuming none. In–Zn and In–Ga–Zn oxides read 0.45 to 0.75, and no oxide of Hf or Zr could be checked. Other temperatures are nearly unchecked, and the cold values can be much lower still, as Si₃N₄'s was at 100 K.", "numerical_tests": "In tests on three to fourteen oxide cells each, other k-points, a higher cutoff or HSE06 moved the value at 300 K by under 2%. Twice the atoms moved Al₂O₃'s by 2%, and SiO₂'s by −1 ± 8%. VASP's force constants, with our own sum, agreed within 3% in two cells.", "at_300_k_w_per_m_k": 0.862, "its_standard_error_over_the_cells": 0.02, "by_cell_at_300_k_w_per_m_k": {"1": 0.907, "2": 0.87, "3": 0.877, "4": 0.807, "5": 0.808, "6": 0.901}, "thermal_diffusivity_at_300_k_mm2_per_s": 0.402, "by_temperature_w_per_m_k": {"100 K": 0.411, "150 K": 0.584, "200 K": 0.707, "250 K": 0.796, "300 K": 0.862, "400 K": 0.947, "500 K": 0.997, "600 K": 1.03}}, "minimum_thermal_conductivity": {"method": "Cahill and Pohl's formula, for comparison, with the speeds of sound from Voigt's averages of VASP's r²SCAN+rVV10 elastic constants. For those a learned potential proposed how the ions follow a strain.", "known_error": "For about 75 oxides and nitrides, the value at 300 K was a median 1.0 times the measured one, and 0.7 to 1.6 for eight in ten. Such cells' Young's moduli average about a fifth under the measured ones, so the speeds are probably a tenth low.", "longitudinal_and_transverse_speeds_km_per_s": [6.39, 3.43], "at_300_k_w_per_m_k": 1.1, "at_high_temperature_w_per_m_k": 1.3}, "thermodynamics": {"method": "Our harmonic sums over the same r²SCAN+rVV10 modes of our DFT code, at constant volume.", "known_error": "They weren't checked against measurements. They leave out anharmonicity, expansion, the glass transition and the configurational entropy.", "heat_capacity_j_per_g_k": {"100 K": 0.215, "150 K": 0.343, "200 K": 0.448, "250 K": 0.534, "300 K": 0.602, "400 K": 0.698, "500 K": 0.758, "600 K": 0.797}, "vibrational_entropy_at_300_k_j_per_k_and_mole_of_atoms": 15.6, "zero_point_energy_mev_per_atom": 87.8}, "vibrations": {"method": "Our sums over the same harmonic r²SCAN+rVV10 modes and Allen–Feldman diffusivities of our DFT code, with the cells pooled. A participation ratio is 1 where all atoms share a mode's energy equally.", "known_error": "They weren't checked against measurements. In four cells of various glasses, VASP's wavenumbers agreed within about 5 cm⁻¹ (root mean square). So small a cell describes the lowest band poorly, and overstates a localised mode's participation ratio.", "columns": ["per cent of the modes", "their mean diffusivity in mm²/s", "per cent of the conductivity at 300 K", "their mean participation ratio at Γ", "per cent of the infrared intensity at Γ, by the Born charges of every cell"], "by_wavenumber_per_cm": {"0 to 100": [5.2, 0.812, 15.7, 0.23, 0.5], "100 to 200": [14.5, 0.53, 27.7, 0.33, 3.4], "200 to 300": [14.8, 0.416, 20.5, 0.44, 6.2], "300 to 400": [13.2, 0.356, 14.1, 0.44, 8.5], "400 to 500": [12.1, 0.311, 9.8, 0.4, 11.2], "500 to 600": [9.7, 0.27, 5.7, 0.34, 10.5], "600 to 700": [7.1, 0.221, 2.8, 0.27, 10.4], "700 to 800": [6.1, 0.163, 1.4, 0.18, 10.7], "800 to 900": [6.1, 0.142, 0.9, 0.14, 12.6], "900 to 1000": [5.7, 0.169, 0.8, 0.13, 14.0], "1000 to 1100": [4.2, 0.176, 0.5, 0.1, 9.5], "1100 to 1200": [1.0, 0.102, 0.1, 0.04, 1.8], "1200 to 1300": [0.2, 0.039, 0.0, 0.02, 0.5]}}, "dielectric_response": {"method": "Perturbation theory in r²SCAN+rVV10 by our DFT code, on a shifted 2×2×2 mesh, with the ions' part from the harmonic modes at Γ. One soft mode can dominate that part in a cell, so these are medians over every cell.", "known_error": "These weren't themselves checked against measurements. In 356 oxide cells both constants were a median 2% above those of a method in VASP, whose static constant erred by about 25% against measured oxides. That one was 1.6 to 1.8 times too high for five of nine films with much La or Zr, and only 0.4 to 0.6 of the four highest measured constants, those of Nb₂O₅, SrTa₂O₆, LaLuO₃ and a bismuth borate.", "electronic_dielectric_constant": 3.07, "static_dielectric_constant": 9.06, "mean_born_charges_e": {"Al": 2.73, "N": -2.23, "O": -1.94, "Si": 3.12, "Y": 3.61}}, "run_times": ["r²SCAN+rVV10 relaxation, perturbation theory with a field and Allen–Feldman sums in our DFT code, 6 runs (98 to 101 atoms): 383 to 467 s each on 16 vCPUs (AMD EPYC, Intel Xeon)."]}